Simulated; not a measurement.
{"property": "binding of a point defect to a dislocation", "host": "GaAs", "host_structure": "zinc-blende", "dislocation": "90° Shockley partial", "burgers_vector": "1/6⟨112⟩, 2.31 Å long", "line": "⟨110⟩", "glide_plane": "{111}", "core": "As core", "form": "glide set, with the double-period reconstruction", "defect": "Te in place of As", "series": ["Substitutes for As, and its vacancy, at the 90° Shockley partial (As core; double period) in GaAs, by defect", "Te in place of As at the dislocations of GaAs, by dislocation"], "definition": "The defect's energy in the perfect crystal less that at its best place found at the core, each over the same cell without it, so that a positive value means attraction. The defect is defined by the atoms added and removed, and may take any shape. The main value has the Fermi level at the middle of each method's own gap, and on each side the charge that HSE06 makes stable there, among those found. The cores' own bands keep their filling.", "cell": "A periodic cell of 576 atoms, 16.0 Å long along the line, has two straight dislocations of opposite sign, joined by a ribbon of intrinsic stacking fault. Each lies 20 Å from the nearest other, and the cell was strained to cancel its mean stress, except along the line. The two cores are chemically unlike, and can carry opposite charges, which shifts each one's electrostatic potential. One dislocation takes the defect.", "method": "Plane-wave PAW DFT in our DFT code, at 0 K, with no vibrations or spin–orbit coupling. Every run has a cutoff of 330 eV (the middle of its fade, and below the program's default for many elements), with our DFT code's larger frozen core for As, and Gaussian smearing of 0.01 eV. r²SCAN relaxed the structures, at its own lattice. The values in HSE06 and a dielectric-dependent r²SCAN hybrid (8.6% exact exchange, which is 1/ε∞ in r²SCAN) are single points on those. Each supercell's energy follows our DFT code's search for lower electronic states, magnetic ones included. The reference is a perfect supercell of 576 atoms with the same length along the line. Forces are under 0.02 eV/Å, at the k-point (¼, ¼, ¼). Charged cells have Kumagai and Oba's correction, with r²SCAN's static permittivity (a mean of 13.7), and the two cells are aligned by the potential at the atoms farthest from the cores. A charge counts only where our own test finds its carriers bound to the defect, and not spread through the cell or along a core. A carrier that only a hybrid's own relaxation would trap is missed.", "search": "At the core the learned potential PET-MAD made 64 relaxations, from unlike sites and from random leaps. At each charge of the main search another learned potential relaxed 44 starts. DFT relaxed 51 structures: the lowest of those and some sites picked for their strain or bonding, and at other charges its own lowest and some with a bond opened, and some for their likeness to the crystal's best, and some in or beside the form in which the clean core traps a pair of carriers, and some from forms that were found for like defects or in other cells. The perfect crystal was searched likewise, with 3 in DFT.", "known_errors": "This kind of calculation missed its small check against measurements. In Si, r²SCAN binds neutral O 44% and neutral B 90% more strongly than measured, and neutral Au 53% more weakly, though measurements average over sites. A weaker check of sites, mostly against images of nitride alloys, passed with 9 of 10: in eight cases in GaN, AlN and diamond (four from one experiment) r²SCAN puts the solute on the observed side of the core, as its size alone would, and in GaN it picks the dislocation that gathers more Al, but not the one that gathers more Mg. Binding energies in other hosts, and the charge levels, are unchecked. In 15 repeats, a cell with 1.8 times the atoms changed r²SCAN's binding by 0.025 eV (3%) on average, and by up to 0.08 eV (20%) for a charged dopant in GaAs. In 5, a longer line changed it by 0.016 eV (1%) on average. In 29 random cases, two searches from different seeds, one twice as wide and neither with exchanges of atoms, gave main values within 0.05 eV in 25. For a vacancy and an interstitial in SiC they differed by 0.6 and 0.7 eV (19 and 66%). In 6 cases the energy at some charge differed by over 0.1 eV, so the other charges and the levels are less sure. On 67 bindings in 14 semiconductors, r²SCAN in VASP differed by 0.024 eV (2%) on average, and at most by 0.18 eV (43%), for Cu in InP. That leaves out five in which VASP ended in another spin state, and those in which it gave no value. In 58 tests of r²SCAN, PBEsol and RPBE on small cells, these settings gave forces within 0.5% of those at 600 eV with the default cores.", "doubts": ["A charged defect's binding here includes the electrostatic potential of a charged line, which depends on the distance to the other core, and in a real crystal on its screening."], "charge": {"at_the_core": -1, "in_the_perfect_crystal": 1}, "binding_energy_eV": {"r²SCAN": 0.68, "HSE06": 0.58, "dielectric-dependent r²SCAN hybrid": 0.7}, "agreement": "All find attraction. They span 0.12 eV, or 18% of their mean size.", "by_charge": {"+1": {"r²SCAN at the core": "4 Ga at 2.68–2.81 Å, 0.0 μB", "r²SCAN in the perfect crystal": "4 Ga at 2.68–2.69 Å, 0.0 μB", "binding_eV": {"r²SCAN": -0.04, "HSE06": -0.06}}, "0": {"r²SCAN at the core": "4 Ga at 2.68–2.79 Å, 1.0 μB, and metastable, as freeing carriers to a band gains 0.30 eV", "r²SCAN in the perfect crystal": "leaves electrons in a band"}, "−1": {"r²SCAN at the core": "3 Ga + 1 As at 2.59–3.16 Å, 0.0 μB", "r²SCAN in the perfect crystal": "leaves electrons in a band"}, "−2": {"r²SCAN at the core": "3 Ga + 1 As at 2.58–3.16 Å, 1.0 μB", "r²SCAN in the perfect crystal": "not calculated"}, "−3": {"r²SCAN at the core": "3 Ga + 2 As at 2.62–3.22 Å, 0.0 μB", "r²SCAN in the perfect crystal": "not calculated"}}, "charge_levels": {"about": "Transitions between the charges that count, in eV above the perfect crystal's valence edge, so with no shallow, hydrogen-like ones. HSE06 has only the charges that r²SCAN makes stable, or nearly so, in or near its gap, at the core or in the crystal. The core's are given only within the window in which the clean core stays neutral, as judged by the clean array's bands and by opening a bond to trap two carriers. Here it's narrowed by a deeper trap, which separate runs found by relaxing a guest's charged form without the guest.", "r²SCAN": {"crystal's_gap": 0.96, "in_the_perfect_crystal": "none found", "window": [0.2, 0.51], "at_the_core": "none found", "binding_eV_with_the_Fermi_level_at_the_window's_ends": [0.12, 0.76]}, "HSE06": {"crystal's_gap": 1.36, "in_the_perfect_crystal": "none found", "window": [0.25, 0.78], "at_the_core": {"+1/−1": 0.36, "−1/−3": 0.75}, "binding_eV_with_the_Fermi_level_at_the_window's_ends": [-0.06, 0.84]}}, "by_place": {"about": "r²SCAN's binding at each unlike place that it relaxed, with the charge +1 there and in the perfect crystal. It leaves out 1 where the defect didn't hold that charge or the other dislocation changed, which may be lower.", "columns": ["x from the core's middle (Å)", "y", "the clean site's volume (% over the crystal's)", "nearest atoms", "binding (eV)"], "rows": [[-9.1, 9.5, 0.2, "4 Ga at 2.68–2.69 Å", 0.0, "between the dislocations"], [-3.4, 2.9, 3.5, "4 Ga at 2.68–2.81 Å", -0.04], [0.3, 2.9, 6.9, "4 Ga at 2.71–2.81 Å", -0.05], [3.8, 2.9, 3.1, "4 Ga at 2.71–2.74 Å", -0.06], [0.2, 2.8, 6.4, "4 Ga at 2.67–2.86 Å", -0.08], [-3.4, 2.9, 4.0, "4 Ga at 2.69–2.77 Å", -0.1], [-2.1, -3.9, -6.0, "4 Ga at 2.61–2.66 Å", -0.39], [0.8, -0.5, 1.9, "3 Ga + 1 As at 2.68–2.76 Å", -0.47]]}, "structures_in_r²SCAN": {"about": "Of the main states. Atoms are given in Å from the guest, with z along the line, and at the core y normal to {111}. The crystal's nearest neighbours are 2.45 Å apart. A Löwdin charge depends on its basis, and suits only a comparison of the two places.", "clean_core": {"period_ang": 8.02, "in_8.02_ang_of_line": {"rings_of_3_4_5_or_7_atoms": {"5": 4, "7": 8}, "atoms_without_their_four_usual_neighbours": {"As bonded to 1 As and 3 Ga": 4}}, "shortest_and_longest_bonds_ang": {"Ga–As": [2.39, 2.58], "As–As": [2.51, 2.51]}, "least_and_greatest_bond_angle_deg": [94, 133]}, "at_the_core": {"ang_from_the_core's_middle": 0.8, "side": "level with its middle", "clean_site's_Voronoi_volume_percent_over_the_crystal's": 1.9, "clean_site's_neighbours": {"As": 1, "Ga": 3}, "electron's_potential_energy_at_the_clean_site_over_the_far_atoms'_eV": -0.8, "nearest_atoms": "3 Ga + 1 As at 2.59–3.16 Å", "ang_off_its_site": 0.69, "host_atoms_that_moved_over_0.3_bonds": 4, "Lowdin_charge_e": 0.22, "moment_added_to_the_cell_muB": 0.0, "charge_correction_eV": 0.06, "atoms": ["Te 0.00 0.00 0.00", "Ga -1.30 0.92 -2.05", "Ga -0.40 -2.59 -0.03", "Ga -1.28 0.88 2.17", "As 2.55 -0.01 1.87", "Ga 3.74 0.78 -0.11", "As -0.60 3.26 1.97", "As 0.67 -3.30 2.02", "As -0.11 0.00 -3.94", "As 0.75 -3.30 -2.06", "As -0.69 3.32 -2.05", "As -3.56 0.02 1.85", "As -3.57 0.06 -2.14", "Ga 2.94 -2.39 1.92", "As -2.71 -3.29 -0.10", "As 3.58 -0.15 -2.55"]}, "in_the_perfect_crystal": {"nearest_atoms": "4 Ga at 2.68–2.69 Å", "ang_off_its_site": 0.0, "host_atoms_that_moved_over_0.3_bonds": 0, "Lowdin_charge_e": 0.3, "moment_added_to_the_cell_muB": 0.0, "charge_correction_eV": 0.06, "atoms": ["Te 0.00 0.00 0.00", "Ga -1.27 0.90 2.19", "Ga -1.27 0.90 -2.19", "Ga 2.53 0.90 0.00", "Ga 0.00 -2.69 0.00", "As 0.01 -0.01 4.05", "As 0.01 -0.01 -4.05", "As 1.18 -3.30 2.03", "As -2.35 -3.30 0.00", "As 1.18 -3.30 -2.04", "As 3.51 -0.01 -2.04", "As 3.51 -0.01 2.04", "As -3.52 -0.01 -2.02", "As -3.52 -0.01 2.02", "As -1.17 3.32 2.02", "As 2.33 3.32 0.00", "As -1.17 3.32 -2.02"]}}, "run_times": ["r²SCAN relaxation of the host alone in the dipole's cell, with a search for lower electronic states, in our DFT code (576 atoms): 49 s on one H100.", "a search of a defect's sites and shapes, with the learned potential PET-MAD, 2 runs (576 atoms): 142 to 187 s each on 16 vCPUs (AMD EPYC, Intel Xeon).", "r²SCAN relaxation of the defect in the dipole's cell, with a search for lower electronic states, in our DFT code, 29 runs (576 atoms): 50 to 141 s each on one H100.", "r²SCAN relaxation of the defect in the dipole's cell, with a search for lower electronic states, in our DFT code, 22 runs (576 atoms): 45 to 115 s each on one H200.", "relaxations with a learned potential, and not DFT, 8 runs (576 atoms): 4 to 16 s each on one shared H100.", "r²SCAN relaxation of the host after the guest has left, in the dipole's cell, with a search for lower electronic states, in our DFT code, 6 runs (576 atoms): 57 to 98 s each on one H100.", "HSE06 single point of the defect in the dipole's cell, with a search for lower electronic states, in our DFT code, 3 runs (576 atoms): 114 to 121 s each on one H100.", "HSE06 single point of the host alone in the dipole's cell, with a search for lower electronic states, in our DFT code (576 atoms): 87 s on one H200.", "r²SCAN relaxation of carriers that the clean core traps, in the dipole's cell, with a search for lower electronic states, in our DFT code, 2 runs (576 atoms): 57 to 72 s each on one H200.", "HSE06 single point of carriers that the clean core traps, in the dipole's cell, with a search for lower electronic states, in our DFT code (576 atoms): 92 s on one H200.", "dielectric-dependent r²SCAN hybrid single point of the defect in the dipole's cell, with a search for lower electronic states, in our DFT code (576 atoms): 144 s on one H100.", "dielectric-dependent r²SCAN hybrid single point of the host alone in the dipole's cell, with a search for lower electronic states, in our DFT code (576 atoms): 120 s on one H200.", "r²SCAN relaxation of the host alone in the perfect supercell, with a search for lower electronic states, in our DFT code (576 atoms): 41 s on one H100.", "r²SCAN relaxation of the defect in the perfect supercell, with a search for lower electronic states, in our DFT code, 2 runs (576 atoms): 46 to 58 s each on one H200.", "r²SCAN relaxation of the defect in the perfect supercell, with a search for lower electronic states, in our DFT code (576 atoms): 104 s on one H100.", "HSE06 single point of the defect in the perfect supercell, with a search for lower electronic states, in our DFT code (576 atoms): 104 s on one H200.", "HSE06 single point of the host alone in the perfect supercell, with a search for lower electronic states, in our DFT code (576 atoms): 87 s on one H200.", "dielectric-dependent r²SCAN hybrid single point of the defect in the perfect supercell, with a search for lower electronic states, in our DFT code (576 atoms): 125 s on one H200.", "dielectric-dependent r²SCAN hybrid single point of the host alone in the perfect supercell, with a search for lower electronic states, in our DFT code (576 atoms): 114 s on one H200."]}